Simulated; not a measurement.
{"conductor": "Ru (hcp)", "boundary": "(11-21)[1-100] symmetric tilt boundary", "disorientation_deg": 35, "guest": "Ti", "series": ["The resistance that guests add to the (11-21)[1-100] symmetric tilt boundary of Ru (hcp)", "The resistance that Ti adds to conductors' grain boundaries"], "method": "Landauer transmission at zero bias between two semi-infinite perfect crystals, from plane-wave PAW DFT in our DFT code, in r²SCAN, PBEsol and LAK (the meta-GGA of Lebeda, Aschebrock and Kümmel), all on one structure. The junction's potential comes from a slab of 77 atoms, with about 15 Å or more of each crystal, k-points that span 38 Å or more, a Gaussian smearing of 0.1 eV and no search for lower electronic states. Each crystal's potential comes from a bulk run of its own. The plane waves fade out smoothly around 450 eV in r²SCAN, 360 eV in PBEsol and 570 eV in LAK. The conductance per area, G, is averaged over the electrons' energies at 300 K, with the atoms at rest, and is summed over 760 inequivalent k-points in r²SCAN, which the program refined. With G₁ and G₂ the perfect crystals' ballistic conductances, the specific resistance is 1/G − (1/G₁ + 1/G₂)/2, a formula that takes the arriving electrons' directions to be randomised. 1 fΩ m² is 10⁻¹⁵ Ω m². Those sizes and methods are of the cell with 4.77 guests per nm². The clean boundary has the same cutoffs, in its own repeat.", "structure_found_by": "The clean boundary is flat, ordered and at 0 K. 2,897 trials on interatomic potentials, ranked by the learned potential PET-MAD, proposed its forms. r²SCAN relaxed the best in a periodic bicrystal, whose boundaries are about 13 Å apart, and this is the lowest that ended soundly, or the simplest that ties with it. It was then set between two perfect crystals at r²SCAN's lattice, which were held at the offset of that bicrystal's grains, and r²SCAN relaxed the 20 Å between them again, in a slab with about 7 Å or more of each. At 1.19 guests per nm², a learned potential proposed the guest's sites, r²SCAN relaxed 6 of them, and the lowest sound one was taken. Each denser cell starts from that site in a smaller repeat, with no new search, so it needn't be the lowest form at its coverage, and whether it would form wasn't calculated. Every cell was relaxed as a bicrystal with guests at one of its two boundaries, whose grains could part and slide, and then between perfect crystals as the clean one was. The guests are an ordered array, and not a random one. The dilute guest had no moment over 0.1 μB, so no cell has spin.", "tests": "On 15 ordered grain boundaries in 11 conductors, 25 Å of each crystal in the slab changed the resistance by at most 0.5%. Relaxing a region about 10 Å thicker around each of those boundaries changed its resistance by at most 2%. As a second code, SIESTA with TBtrans repeated 200 of our smaller ordered boundaries in PBEsol, on the same structures and by the same formula. Of those, 95 had a guest, and 183 were drawn at random. It gave no result on 2 more. Our DFT code's whole resistance differed from SIESTA's by a median 1.3%, and by at most 20%. In seven null tests, in which the guest was the host's own atom in a shaken supercell, the resistance came within 1.5% of the clean boundary's, and our margin for a real change is twice that. Without the refined run, what the guests add in the main method moved by a median 0.2% of the clean boundary's resistance, and by at most 3%, in 51 cells of 19 cases. A null test at copper's coherent twin was then 3.6% off, so without that run the margin is 7% at a boundary that reflects under a tenth.", "lab_check": "We found no usable measurement of what a known amount of an impurity adds to a boundary's resistance. On elemental metals' clean boundaries this method missed its lab check, as in earlier studies, since real polycrystals resisted up to several times as much.", "the_dilute_site": {"about": "In r²SCAN, PBEsol and RPBE, on r²SCAN's structures, scaled to each method's lattice, at a fixed length and at 0 K. A negative energy favours the boundary over the guest's lowest site in the bulk. In 20 tests, twice the area moved such an energy by about 0.04 eV on average (3 to 6% of the mean size), and by 0.2 eV at most. The lab check above isn't of these energies.", "sort": "in place of Ru", "distance_from_the_boundary's_plane_A": 1.31, "segregation_energy_eV": {"r²SCAN": -0.43, "PBEsol": -0.44, "RPBE": -0.39}}, "by_coverage": [{"guests_per_nm2": 1.19, "guests'_spacing_along_their_rows_and_between_those_A": [9.4, 9.0], "doubts": ["Some of these results are doubtful; see the notes after them."], "results": {"r²SCAN": {"specific_resistance_fOhm_m2": 0.458, "conductance_per_fOhm_m2": 0.9116, "perfect_crystal's_ballistic_conductance_per_fOhm_m2": 1.57, "percent_of_channels_reflected": 41.8, "program's_estimate_of_the_k_sum's_error_in_the_conductance_percent": 0.8}, "PBEsol": {"specific_resistance_fOhm_m2": 0.459, "conductance_per_fOhm_m2": 0.909, "perfect_crystal's_ballistic_conductance_per_fOhm_m2": 1.56, "percent_of_channels_reflected": 41.7, "program's_estimate_of_the_k_sum's_error_in_the_conductance_percent": 0.8}, "LAK": {"specific_resistance_fOhm_m2": 0.461, "conductance_per_fOhm_m2": 0.9103, "perfect_crystal's_ballistic_conductance_per_fOhm_m2": 1.57, "percent_of_channels_reflected": 42.0, "program's_estimate_of_the_k_sum's_error_in_the_conductance_percent": 0.8}}, "clean_boundary's_specific_resistance_fOhm_m2": {"r²SCAN": 0.396, "PBEsol": 0.398, "LAK": 0.398}, "added_resistance_fOhm_m2": {"r²SCAN": 0.062, "PBEsol": 0.062, "LAK": 0.064}, "added_as_percent_of_the_clean": {"r²SCAN": 16, "PBEsol": 15, "LAK": 16}, "agreement": "All 3 methods with a value have it raise the resistance, by 15% to 16%.", "in_r²SCAN": {"guest's_neighbours_within_1.25_times_its_shortest_bonds_A": {"Ru": [2.54, 2.56, 2.57, 2.66, 2.67, 2.67, 2.71, 2.73, 2.77, 2.79, 2.95]}, "widening_over_the_clean_boundary_A": 0.0, "grains'_slide_from_the_start_A": 0.15, "largest_change_in_a_distance_under_3.5_A_from_the_start_A": 0.2, "guest's_Bader_charge_e": 1.45}, "notes_on_the_results": {"doubts": ["In r²SCAN and PBEsol and LAK this cell or the clean one lacks the second, refined self-consistent run, so their difference is less sure."]}}, {"guests_per_nm2": 2.39, "guests'_spacing_along_their_rows_and_between_those_A": [5.0, 8.3], "doubts": ["Some of these results are doubtful; see the notes after them."], "results": {"r²SCAN": {"specific_resistance_fOhm_m2": 0.511, "conductance_per_fOhm_m2": 0.8704, "perfect_crystal's_ballistic_conductance_per_fOhm_m2": 1.57, "percent_of_channels_reflected": 44.5, "program's_estimate_of_the_k_sum's_error_in_the_conductance_percent": 0.7}, "PBEsol": {"specific_resistance_fOhm_m2": 0.511, "conductance_per_fOhm_m2": 0.8683, "perfect_crystal's_ballistic_conductance_per_fOhm_m2": 1.56, "percent_of_channels_reflected": 44.3, "program's_estimate_of_the_k_sum's_error_in_the_conductance_percent": 0.7}, "LAK": {"specific_resistance_fOhm_m2": 0.515, "conductance_per_fOhm_m2": 0.868, "perfect_crystal's_ballistic_conductance_per_fOhm_m2": 1.57, "percent_of_channels_reflected": 44.7, "program's_estimate_of_the_k_sum's_error_in_the_conductance_percent": 0.7}}, "clean_boundary's_specific_resistance_fOhm_m2": {"r²SCAN": 0.396, "PBEsol": 0.398, "LAK": 0.398}, "added_resistance_fOhm_m2": {"r²SCAN": 0.115, "PBEsol": 0.113, "LAK": 0.118}, "added_as_percent_of_the_clean": {"r²SCAN": 29, "PBEsol": 28, "LAK": 30}, "agreement": "All 3 methods with a value have it raise the resistance, by 28% to 30%.", "in_r²SCAN": {"guest's_neighbours_within_1.25_times_its_shortest_bonds_A": {"Ru": [2.5, 2.53, 2.55, 2.65, 2.67, 2.69, 2.72, 2.75, 2.78, 2.79, 2.96]}, "widening_over_the_clean_boundary_A": 0.01, "grains'_slide_from_the_start_A": 0.14, "largest_change_in_a_distance_under_3.5_A_from_the_start_A": 0.2, "guest's_Bader_charge_e": 1.45}, "notes_on_the_results": {"doubts": ["In r²SCAN and PBEsol and LAK this cell or the clean one lacks the second, refined self-consistent run, so their difference is less sure."]}}, {"guests_per_nm2": 4.77, "guests'_spacing_along_their_rows_and_between_those_A": [4.7, 4.5], "doubts": ["Some of these results are doubtful; see the notes after them."], "results": {"r²SCAN": {"specific_resistance_fOhm_m2": 0.641, "conductance_per_fOhm_m2": 0.783, "perfect_crystal's_ballistic_conductance_per_fOhm_m2": 1.57, "percent_of_channels_reflected": 50.2, "program's_estimate_of_the_k_sum's_error_in_the_conductance_percent": 0.7}, "PBEsol": {"specific_resistance_fOhm_m2": 0.637, "conductance_per_fOhm_m2": 0.7835, "perfect_crystal's_ballistic_conductance_per_fOhm_m2": 1.56, "percent_of_channels_reflected": 49.9, "program's_estimate_of_the_k_sum's_error_in_the_conductance_percent": 0.7}, "LAK": {"specific_resistance_fOhm_m2": 0.652, "conductance_per_fOhm_m2": 0.7769, "perfect_crystal's_ballistic_conductance_per_fOhm_m2": 1.57, "percent_of_channels_reflected": 50.6, "program's_estimate_of_the_k_sum's_error_in_the_conductance_percent": 0.8}}, "clean_boundary's_specific_resistance_fOhm_m2": {"r²SCAN": 0.396, "PBEsol": 0.398, "LAK": 0.398}, "added_resistance_fOhm_m2": {"r²SCAN": 0.245, "PBEsol": 0.24, "LAK": 0.254}, "added_as_percent_of_the_clean": {"r²SCAN": 62, "PBEsol": 60, "LAK": 64}, "agreement": "All 3 methods with a value have it raise the resistance, by 60% to 64%.", "in_r²SCAN": {"guest's_neighbours_within_1.25_times_its_shortest_bonds_A": {"Ru": [2.47, 2.51, 2.53, 2.66, 2.67, 2.7, 2.72, 2.74, 2.75, 2.81, 2.96]}, "widening_over_the_clean_boundary_A": 0.01, "grains'_slide_from_the_start_A": 0.22, "largest_change_in_a_distance_under_3.5_A_from_the_start_A": 0.19, "guest's_Bader_charge_e": 1.44}, "notes_on_the_results": {"doubts": ["In r²SCAN and PBEsol and LAK this cell or the clean one lacks the second, refined self-consistent run, so their difference is less sure."]}}], "the_boundary": {"about": "In r²SCAN, for the clean boundary in the periodic bicrystal. A bond joins atoms within 3.24 Å. An atom is disturbed if its neighbours lie, as a root mean square, over a tenth of the shortest bond from their places in either grain.", "lattice_constants_A": [2.704, 2.704, 4.262], "energy_J_m2": 0.995, "excess_volume_A3_per_A2": 0.05, "repeat's_area_A2": 20.9, "the_boundary's_plane_is": "no mirror or glide plane", "disturbed_atoms_per_nm2": 23.9, "net_bonds_missing_per_nm2": 0.0, "shortest_distances_A": {"bicrystal": {"Ru–Ru": 2.52}, "bulk": {"Ru–Ru": 2.64}}}, "structure_at_4.77_guests_per_nm2": {"guest's_place_among_the_atoms_between_counted_from_0": 13, "repeat_in_the_plane_A": [[4.6836, 0.0, 0.0], [-2.3418, 4.4716, 0.0]], "lower_crystal": {"fills_the_heights_below_A": 2.925, "vectors_A": [[4.6836, 0.0, 0.0], [-2.3418, 4.4716, 0.0], [-2.3418, 0.4088, 1.2888]], "atoms_A": [["Ru", 0.977, 2.147, 5.825], ["Ru", 2.538, 0.116, 6.469]]}, "atoms_between_A": [["Ru", 0.975, 1.333, 3.25], ["Ru", 0.197, 3.773, 3.896], ["Ru", 3.317, 1.741, 4.537], ["Ru", -2.148, 4.182, 5.178], ["Ru", 0.979, 2.151, 5.826], ["Ru", 2.537, 0.112, 6.466], ["Ru", 3.322, 2.558, 7.109], ["Ru", 0.191, 0.533, 7.756], ["Ru", 0.977, 2.964, 8.418], ["Ru", 2.529, 0.948, 9.035], ["Ru", -1.341, 3.393, 9.694], ["Ru", 0.185, 1.314, 10.323], ["Ru", 0.962, 3.766, 11.003], ["Ti", 2.435, 1.815, 11.643], ["Ru", -1.252, 4.266, 12.278], ["Ru", -0.189, 1.987, 12.995], ["Ru", 1.218, 4.055, 13.633], ["Ru", 2.075, 1.576, 14.304], ["Ru", -1.095, 3.612, 14.914], ["Ru", -0.286, 1.18, 15.556], ["Ru", 1.259, 3.21, 16.2], ["Ru", 2.042, 0.759, 16.852], ["Ru", -1.079, 2.791, 17.497], ["Ru", 4.385, 0.35, 18.147], ["Ru", 1.261, 2.379, 18.787], ["Ru", -0.297, 4.413, 19.426], ["Ru", 3.602, 1.976, 20.07], ["Ru", 2.042, 4.007, 20.713], ["Ru", 1.265, 1.568, 21.358], ["Ru", -0.299, 3.598, 22.007], ["Ru", 3.607, 1.154, 22.651]], "upper_crystal": {"fills_the_heights_above_A": 22.972, "vectors_A": [[-4.6836, 0.0, 0.0], [2.3418, -4.4716, 0.0], [2.3418, -0.4088, 1.2888]], "atoms_A": [["Ru", 3.604, -2.09, 18.783], ["Ru", 2.043, -0.059, 19.428]]}}, "run_times": ["r²SCAN relaxation between two leads, in our DFT code (53 atoms): 9 s on one H200.", "r²SCAN relaxation of a bicrystal and its third vector, in our DFT code, 2 runs (80 to 160 atoms): 70 to 309 s each on 32 vCPUs (AMD EPYC).", "r²SCAN relaxation of a bicrystal and its third vector, in our DFT code, 2 runs (80 to 160 atoms): 14 to 18 s each on one H200.", "r²SCAN relaxation between two leads, in our DFT code, 3 runs (53 to 212 atoms): 74 to 1,169 s each on 32 vCPUs (AMD EPYC, Intel Xeon).", "r²SCAN transmission in our DFT code, 3 runs (77 to 308 atoms): 71 to 543 s each on one H100.", "PBEsol transmission in our DFT code, 2 runs (154 to 308 atoms): 132 to 425 s each on one H100.", "LAK transmission in our DFT code, 2 runs (154 to 308 atoms): 176 to 650 s each on one H100.", "PBEsol transmission in our DFT code, 2 runs (77 atoms): 1,130 to 1,539 s each on 32 vCPUs (Intel Xeon).", "LAK transmission in our DFT code, 2 runs (77 atoms): 670 to 2,375 s each on 32 vCPUs (AMD EPYC, Intel Xeon).", "r²SCAN relaxation of a bicrystal and its third vector, in our DFT code, 2 runs (40 atoms): 38 to 73 s each on 16 vCPUs (AMD EPYC).", "r²SCAN transmission in our DFT code (77 atoms): 578 s on 32 vCPUs (AMD EPYC)."]}